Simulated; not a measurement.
{"formula": "MgSiN2", "space_group": "I-42d", "property": "band gap", "method": {"name": "HSE06, without phonons or spin–orbit coupling, but for the values that name the coupling", "program": "dft"}, "notes": ["HSE06's band edges were sought on its k-mesh, at points where the ground state's bands lie at or near their edges, and where its own levels pointed to a narrower gap. So a place that symmetry doesn't fix is usually taken from those bands, and is only rough.", "Coordinates of k are in the reciprocal axes of the conventional cell."], "values": {"band_gap_eV": 4.74, "gap_type": "indirect", "valence_top_at": "near k = (0.32, 0.02, 1)", "conduction_bottom_at": "Γ", "least_direct_gap_eV": 4.96, "least_direct_gap_at": "Γ", "band_gap_with_spin_orbit_eV": 4.74}, "measured": ["Measured on MgSiN2 (wurtzite-type superstructure, orthorhombic, Pna21): band gap 5.6 eV (powder, X-ray absorption and emission spectroscopy).", "Measured on MgSiN2 (Pna21): band gap 5.6 eV (X-ray emission and absorption).", "Measured on MgSiN2 (Pna21): smallest direct gap 6.35 eV (film, optical transmittance)."], "structure": {"cell": {"a": 4.592, "c": 8.012}, "sites": [["Mg", "4a", 0, 0, 0], ["Si", "4b", 0, 0, 0.5], ["N", "8d", 0.3126, 0.25, 0.125]], "relaxed_in": "r²SCAN", "starting_structure": "a calculated one from the Materials Project"}, "ground_state": {"method": "r²SCAN", "program": "dft", "energy_above_hull_meV_per_atom": 33, "band_gap_eV": 4.05, "magnetic_order": "none"}, "notes_on_the_results": {"notes": ["Spin–orbit coupling doesn't change the gap in r²SCAN on this structure, and so is taken not to change HSE06's.", "The remaining notes are on the crystal's structure and ground state.", "The crystal lies 33 meV per atom above another structure of this formula, one from the Materials Project in space group Pna2_1."], "on_the_method": {"known_error": "In our tests on crystals other than halides to which it gave 4 to 6 eV, HSE06 missed 14 measured band gaps by 0.4 eV on average, nearly always too narrow, and 28 edges of absorption by as much, either way."}}, "run_times": {"this_property": ["HSE06 single point with band energies (8 atoms, 75 k-points, bands at 5 k-points): 10 s on 16 vCPUs (AMD EPYC).", "r²SCAN+SOC single point with band energies (8 atoms, 5×5×5 k-mesh, with a search for the band edges over many further k-points): 7 s on 16 vCPUs (AMD EPYC).", "Together these used 4.5 vCPU-minutes.", "Of these, the runs added for a study of the band edges with spin–orbit coupling (methods run: r²SCAN+SOC) used 1.9 vCPU-minutes.", "A calculation may also rest on runs that weren't added for it."]}}